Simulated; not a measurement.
{"formula": "CsPbF5", "space_group": "Imma", "property": "effective masses", "method": {"name": "r²SCAN without spin–orbit coupling or phonons, as the bare bands' conductivity masses, averaged over each edge's carriers at 300 K", "program": "The DFT code and BoltzTraP2 26.3.1", "known_error": "We have no test on bands as narrow as its holes', whose masses depend strongly on the functional, and whose real carriers often hop as small polarons, while in our tests the electrons' masses of 12 semiconductors were 8% off HSE06's."}, "notes": ["A carrier's mass is the harmonic mean over directions.", "The distance to the next band is the least at one k-point, among the states within 0.1 eV of the edge.", "Spin–orbit coupling on its heavy atoms can change the masses markedly.", "Values are capped at 50 mₑ. A heavier mass is only rough, and the interpolation's noise can make it far too light.", "Coordinates of k are in the reciprocal axes of the conventional cell.", "The remaining notes are on the crystal's structure and ground state.", "The gap of a halide in r²SCAN is typically 25 to 35% too narrow, by our tests."], "caution": "Some of these results are doubtful; see the notes after them.", "structure": {"cell": {"a": 8.481, "b": 8.548, "c": 8.423}, "sites": [["Cs", "4e", 0, 0.25, 0.7213], ["Pb", "4c", 0.25, 0.25, 0.25], ["F", "4e", 0, 0.25, 0.3142], ["F", "8g", 0.25, 0.0116, 0.25], ["F", "8i", 0.2047, 0.25, 0.0129]], "relaxed_in": "r²SCAN", "starting_structure": "a calculated one from the Alexandria database"}, "values": {"electron_mass_mₑ": 0.99, "electron_masses_by_direction_mₑ": {"along a": 0.77, "along c": 1.1, "along b": 1.2}, "electron_density_of_states_mass_mₑ": 0.96, "effective_density_of_conduction_states_at_300_K_per_cm3": 2.3e+19, "conduction_bottom_at": "Γ", "distance_to_the_next_conduction_band_eV": 1.41, "hole_mass_mₑ": 7.9, "hole_masses_by_direction_mₑ": {"along b": 5.2, "along c": 5.5, "along a": "over 50"}, "hole_density_of_states_mass_mₑ": 12, "effective_density_of_valence_states_at_300_K_per_cm3": 1.1e+21, "valence_top_at": "zone-boundary point k = (0, 1, 0)", "distance_to_the_next_valence_band_eV": 0.0}, "ground_state": {"method": "r²SCAN", "program": "dft", "energy_above_hull_meV_per_atom": 8, "magnetic_order": "none"}, "notes_on_the_results": {"notes": ["Holes, whose edge lies at the zone-boundary point k = (0, 1, 0): 5.23 mₑ along b, 5.52 along c and over 200 along a, with a harmonic mean of 7.95. Their density-of-states mass, with all bands and valleys, is 12.3 mₑ. At the edge's own wavevector, the next band lies 0.10 eV lower. Among the states within 0.1 eV of the edge, that vertical distance falls to zero.", "HSE06 puts the valence top at Γ, so the holes' masses may differ from these.", "The remaining notes are on the crystal's structure and ground state.", "The crystal's relaxation began in space group C2/c with 14 atoms in the primitive cell, and ended within 0.03 Å of the higher symmetry of space group Imma.", "Another structure of this formula, one built by analogy with a form of CsTbF₅, in space group Cmce, lies 7 meV per atom below the crystal."]}, "run_times": {"this_property": ["r²SCAN single point with band energies, 5 runs (14 atoms, 3×3×3 k-mesh): from 4 s (bands at 57 k-points) to 22 s (bands at 296 k-points) on 16 vCPUs, summing to 69 s.", "BoltzTraP2, band interpolation and Boltzmann transport (14 atoms, 9 bands, 577 irreducible k-points): 8 s on 4 vCPUs (AMD EPYC).", "Together these used 19 vCPU-minutes."]}}